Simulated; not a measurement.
{"formula": "BaTiO3", "space_group": "P4mm", "property": "the elastic constants, and the bulk, shear and Young's moduli, in HSE06", "method": {"name": "small strains in HSE06, starting from the crystal as relaxed in HSE06", "program": "dft", "run_in": "HSE06", "as_run": ["There are no elastic constants in HSE06. A strained cell's energy doesn't fit a stress that is linear in the strain, as happens near an instability. That was in r²SCAN at the hybrid's lattice, where the cells are first relaxed, so none was run in the hybrid."], "in_general": "The crystal is relaxed in HSE06, with D3 dispersion if its ground state is in HSE06+D3 or has layers, chains or molecules, and strained slightly along each independent direction, in its magnetic order. Each cell's atoms are relaxed on a coarse k-mesh, and r²SCAN's change of stress on a fine one corrects for that, except in magnetic, correlated or nearly gapless insulators. The moduli are Hill's means at 0 K. The DFT code relaxes the crystal and each strained cell's atoms, and gives the stresses. Our own scripts combine them and fit the constants."}, "values": {"bulk_modulus_in_HSE06_in_GPa": null, "shear_modulus_in_HSE06_in_GPa": null, "Young's_modulus_in_HSE06_in_GPa": null}, "structure": {"cell": {"a": 3.95, "c": 4.137}, "sites": [["Ba", "1a", 0, 0, 0], ["Ti", "1b", 0.5, 0.5, 0.4814], ["O", "1b", 0.5, 0.5, 0.0474], ["O", "2c", 0.5, 0, 0.5264]], "relaxed_in": "HSE06", "starting_structure": "a measured one from the Crystallography Open Database"}, "notes_on_the_results": {"notes": ["There are no elastic constants in HSE06. A strained cell's energy doesn't fit a stress that is linear in the strain, as happens near an instability. That was in r²SCAN at the hybrid's lattice, where the cells are first relaxed, so none was run in the hybrid."]}, "run_times": {"this_calculation": ["r²SCAN relaxation in a fixed cell for the elastic constants, 5 runs (5 atoms, 288 k-points): from 12 s (5 steps) to 42 s (7 steps) on 4 vCPUs (AMD EPYC), summing to 2.1 min."]}}